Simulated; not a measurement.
{"formula": "BaSr2GaO4F", "space_group": "I4/mcm", "property": "point defect", "of": {"defect": "Sr vacancy"}, "method": {"name": "r²SCAN supercell at one k-point, searched from several starting structures in PBEsol, corrected for its size, and set against HSE06's band edges", "program": "VASP 6.6.1, with our DFT code for the band edges and the permittivity, and pydefect 0.10.1 for the correction", "known_error": "This sort of defect wasn't checked systematically, but donors' levels deeper than 0.1 eV were 0.4 eV from measured ones on average, and anion vacancies' 0.6 eV, and localised holes were up to 0.8 eV too deep; formation energies were 0.5 eV off for Schottky and Frenkel pairs, nearly all in halides, and a like calculation of neutral oxygen vacancies was 0.8 eV off."}, "notes": ["Charges from +4 to −2 were calculated, in a supercell of 72 atoms whose images lie 9.8 Å apart. There, at one mean-value k-point, away from Γ, VASP relaxed 41 defect structures with PBEsol, and then, with r²SCAN, the best at each charge that the defect held. A relaxation stops, often at its first step in the second functional, once it is predicted to gain under 4 meV more in the first or 8 meV in the second, and that gain is counted. One that runs out of steps may have up to 50 meV left. The size correction (after Kumagai and Oba) uses a static permittivity of 13.5 to 14.7 by axis.", "The remaining notes are on the crystal's structure and ground state.", "The gap in r²SCAN is typically 20 to 30% too narrow, by our tests."], "caution": "Some of these results are doubtful; see the notes after them.", "values": {"host_band_gap_eV": 5.73, "stable_charges": [0, -1, -2], "further_charges_may_be_stable": true, "transition_levels": [{"charges": "0/-1", "above_valence_band_eV": null, "below_conduction_band_eV": null}, {"charges": "-1/-2", "above_valence_band_eV": 1.61, "below_conduction_band_eV": 4.12, "kind": "hole localised at the defect"}], "formation_energy_with_fermi_level_at_valence_band_top_eV": {"+1": 3.69, "0": null, "-1": 4.01, "-2": 5.63}, "formation_energy_with_fermi_level_in_mid_gap_eV": -0.11, "growth_for_these_energies": {"favours_the_defect": "most", "chemical_potentials_from_elements_at_0_K_eV": {"Sr": -5.19}, "in_equilibrium_with": ["O₂ gas at 1000 K and 1 bar", "solid BaF₂ from the Materials Project", "solid BaGa₂O₄ (structure by analogy)"]}, "opposite_growth": {"chemical_potentials_from_elements_at_0_K_eV": {"Sr": -1.81}, "in_equilibrium_with": ["solid Ba₃GaO₄F (structure by analogy)", "solid BaF₂ from the Materials Project", "solid BaGa₄ from the Materials Project", "solid SrO from the Materials Project"], "adds_to_formation_energy_eV": 3.38}, "unpaired_electrons": {"-1": 1, "-2": 0}, "capture_of_a_carrier": {"charge_before": -1, "captures": "electron", "zero_phonon_line_eV": 4.12, "relaxation_energy_eV": 1.32, "mean_phonon_energy_meV": 49, "huang_rhys_factor": 26.7, "classical_barrier_to_nonradiative_capture_eV": 1.49, "emission_peak_if_radiative_eV": 2.8, "emission_width_at_300_K_eV": 0.7}}, "structure": {"cell": {"a": 6.904, "c": 11.427}, "sites": [["Ba", "4a", 0, 0, 0.25], ["Sr", "8h", 0.1676, 0.6676, 0], ["Ga", "4b", 0, 0.5, 0.25], ["O", "16l", 0.1432, 0.6432, 0.3577], ["F", "4c", 0, 0, 0]], "relaxed_in": "r²SCAN", "starting_structure": "a calculated one from the Materials Cloud three-dimensional crystals database, as copied in the data set Massive Atomic Diversity"}, "ground_state": {"method": "r²SCAN", "program": "our DFT code", "energy_above_hull_meV_per_atom": 0, "magnetic_order": "none"}, "notes_on_the_results": {"notes": ["Aligned by the mean electrostatic potential, HSE06's valence-band top lies 0.79 eV below r²SCAN's, and its conduction-band bottom 0.20 eV above r²SCAN's, whose gap is 4.75 eV with the supercell's settings. Unless it is said below, a deep level stays put while those edges move, so its depth changes by that edge's shift.", "The level (0/−1) isn't given: a further hole may well be held like the one before it, but this method can't show how deeply. At the level (−1/−2) the hole is localised on a pair of O that were 2.80 Å apart. Its energy is taken from the orbital that it empties, in the distorted cell with that orbital filled, since r²SCAN would spread it out, and moves with the valence-band top from r²SCAN to HSE06.", "At a charge of −2, its 6 nearest O (at first 2.46 to 2.70 Å away) move about 0.15 Å outwards, and its 2 nearest F (at first 2.57 Å away) move about 0.1 Å outwards. At a charge of +1, with one unpaired electron and 57% of the atoms' spin on one O, one O atom nearby moves 3.5 Å, into the empty site, and then has 1 O at 1.38 Å. At a charge of −1 the defect has the localised hole. It is shared by two O, which close from 2.80 to 2.44 Å and hold 55% and 35% of its orbital.", "At a charge of −1 the defect can capture an electron from the conduction-band bottom, which frees 4.12 eV. The atoms then move, by 3.2 amu^½ Å in mass-weighted distance, and give 1.32 eV to phonons, so the emission peaks at 2.80 eV. Of that relaxation, 0.40 eV is the correction for the cell's size, mostly for the ions' polarisation beyond it. The motion and its forces are only those within the cell. By the forces that set off that motion, the phonons' mean energy is 49 meV, and so the Huang–Rhys factor is 27. That makes the band 0.60 eV wide at half its height in the cold, and 0.70 eV at 300 K. The two states' parabolas cross 1.5 eV up, which is the classical barrier to capture without light. Any error in HSE06's gap passes into these energies. Stiff modes rule the phonons' mean energy, so the Huang–Rhys factor is a lower bound. The electron is taken from its band's edge, though by this method it first traps itself in this crystal, by perhaps 0.29 eV, which would lower the zero-phonon line by as much. In our tests in GaN, this method's emission peaks were 0.15 to 0.9 eV too low.", "At a charge of +3 at least one starting structure didn't settle, or rearranged the whole cell, and is left out. At a charge of 0 or above, the vacancy's holes can bond the anions around it in many ways. So further starting structures brought those anions together, or moved one towards the empty site. The most promising new structures, if any, were also relaxed in r²SCAN, and count where it finds them clearly lower. A still lower one isn't ruled out.", "These further numbers aren't settled. A state at a charge of +2 isn't counted, since this method can't put a further, loosely held hole on the same footing as the trapped first one. If it is counted, then by r²SCAN's own states, at +4, +3, +2, +1, 0, −1 and −2, without the trapped one, the metastable (0/−1) lies 0.51 eV above the valence-band top, and (+2/−2) lies 0.66 eV above the valence-band top. A carrier in a wide orbital is counted from its band edge there, and moves with it from r²SCAN to HSE06. The energy of so spread a hole depends on the cell. At its one k-point, the perfect crystal's highest filled level lies 0.10 eV below the valence-band top.", "By this method a hole also traps itself in the perfect crystal, by 0.75 eV, so no more than the rest of its depth binds it to the defect. Whether a charge more positive than 0 is stable isn't known, since that turns on an energy that this method can't give.", "These numbers aren't settled, and are only for information. With the Fermi level at the valence-band top, the formation energy came out at 3.79 eV at a charge of +3 and 3.85 eV or less at 0. A bound isn't a run's energy, but that of the next charge with a weakly bound carrier added.", "F₂ and O₂ are taken as no richer than at 1000 K and 1 bar, and all else is at 0 K. With the Fermi level less than 2.92 eV below the conduction-band bottom its energy is below zero, so it would form until it had pushed the Fermi level back.", "Only the nearest neighbours are listed, so longer bonds may be left out. HSE06 often makes so wide a gap too narrow, by a few tenths of an eV or, in the widest, by over 2 eV, so levels may lie further from one edge or both than is given, and one just inside the true gap may be missed. The edges' error also passes into the formation energies of charged states, and of those with a shallow or localised carrier."]}, "run_times": {"this_property": ["Our DFT code, r²SCAN single point (18 atoms, 32 k-points): 5 s on 4 vCPUs (Intel Xeon 6975P-C).", "Our DFT code, HSE06 single point with band energies (18 atoms, 3×3×3 k-mesh, bands at 1 k-point): 40 s on 16 vCPUs (AMD EPYC).", "Our DFT code, r²SCAN single point with band energies (18 atoms, 75 k-points, bands at 4 k-points): 12 s on 4 vCPUs (AMD EPYC).", "Our DFT code, r²SCAN DFPT Γ-point phonons, permittivity and Born charges with their ground state (18 atoms, 32 k-points, further k-points of its own for the field's response): 28 s on 16 vCPUs (AMD EPYC).", "pydefect, finite-size charge corrections, 44 runs: 2 to 4 s each on 4 vCPUs, summing to 1.8 min.", "Its runs, timed or not, include those on the perfect crystal, and any on an element, but not those behind its hull of competing phases."]}}